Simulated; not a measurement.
{"material": "monolayer InSe on RuO₂(110)", "family": "contacts to monolayer semiconductors", "design": {"channel": "InSe", "contact": "RuO2", "face": null}, "system": "monolayer InSe on RuO₂(110)", "channel": "InSe", "contact": "RuO₂", "contact_structure": "rutile", "contact_face": "(110)", "method": "One unstrained sheet on a slab of the contact, relaxed in r²SCAN+rVV10 by our DFT code, with 0.1 eV of Gaussian smearing, from a structure that the learned potential PET-MAD had chosen and relaxed. The free sheet's HSE06 band edges, with spin–orbit shifts from r²SCAN in VASP, are placed by the electrostatic potential at the sheet's innermost atoms. The values are the cells' weighted mean.", "check_against_measurements": {"summary": "Against published spectra of 18 monolayers on clean conductors (such as those of Bruix et al.), hole barriers were 0.20 eV off (root mean square, and 0.64 at worst), and the change from one channel to another 0.13 eV off, while three monolayer transistors' electron barriers (Xing et al. and Liu et al.) were 0.16 to 0.63 eV under the calculated ones. The change from one contact to another is much less sure: in those spectra it was 0.23 eV off, no better than predicting no change (0.20), and in devices, mostly of thicker flakes that were calculated as one sheet, it was 0.34 eV off against 0.42, a gain that rests on one laboratory's series, with only 5 of 14 large calculated changes measured at half their size or more. One more measured contact gave no result, as its relaxation didn't settle. A later comparison, with one spectrum each of MoSSe, WSSe, PtTe₂, phosphorene, arsenene and PbI₂ (such as that of Sakano et al.), was worse: their hole barriers were 0.38 eV off (0.73 for phosphorene), and a change of channel 0.41 eV, against 0.73 for predicting none. Beyond those, only the dichalcogenides of Mo and W, PtSe₂, InSe and GaSe were compared. The other properties, the metallic compounds and most of the other contacts weren't.", "properties": {"electron barrier": {"bar": "missed, with an error of 0.23 eV in a change of contact in spectra, against 0.20 for predicting no change, though it met the bar in devices and, over all the spectra, for a change of channel", "least_change_taken_as_resolved": "0.45 eV"}, "hole barrier": {"bar": "missed, with an error of 0.23 eV in a change of contact in spectra, against 0.20 for predicting no change, though it met the bar in devices and, over all the spectra, for a change of channel", "least_change_taken_as_resolved": "0.45 eV"}}, "failed": {"a barrier's change between two contacts, against spectra": "an error in a change of 0.23 eV, against a bar of 0.40 and 0.20 for predicting no change, though it beat that against devices"}}, "limits": "This is an ideal, clean and static contact to an undoped sheet, unlike a metal that is evaporated straight onto one. The free sheet's edges are moved rigidly, which leaves out the contact's screening of the gap and the mixing of their states. Barriers read from transistors can be far lower. Only pure Fe, Co and Ni have spin, and no charge density wave is looked for, though a contact's free top layer can relax into one. The sheet can shift one thin slab's work function by up to about 0.3 eV.", "definitions": "The electron barrier is the sheet's conduction edge less the Fermi level, and the hole barrier the Fermi level less its valence edge. The spacing is between the two facing planes of atoms. The work of separation parts the two without letting either relax.", "free_sheet": {"structure": "GaSe type", "lattice_A": [4.007, 4.007], "ionisation_energy_eV": 6.473, "electron_affinity_eV": 4.061}, "values": {"electron_barrier_eV": 1.141, "hole_barrier_eV": 1.271, "work_function_of_slab_underside_eV": 5.464, "vacuum_level_change_on_adding_sheet_eV": -0.256, "rigid_work_of_separation_J_per_m2": 0.385, "spacing_between_outer_planes_A": 2.271}, "cells": [{"contact_thickness": "9 planes", "contact_strains": [-0.0035, -0.0215], "area_A2": 152.96, "weight": 0.5, "values": {"electron_barrier_eV": 1.137, "hole_barrier_eV": 1.275, "work_function_of_slab_underside_eV": 5.458, "vacuum_level_change_on_adding_sheet_eV": -0.255, "rigid_work_of_separation_J_per_m2": 0.386, "spacing_between_outer_planes_A": 2.266}, "largest_force_eV_per_A": 0.034, "structure_from_learned_potential": {"cell_A": [[0.0, 6.941, 0.0], [-22.039, -3.47, 0.0], [0.0, 0.0, 30.567]], "symbols": ["In", "In", "Se", "Se", "In", "In", "Se", "Se", "In", "In", "Se", "Se", "In", "In", "Se", "Se", "In", "In", "Se", "Se", "In", "In", "Se", "Se", "In", "In", "Se", "Se", "In", "In", "Se", "Se", "In", "In", "Se", "Se", "In", "In", "Se", "Se", "In", "In", "Se", "Se", "O", "O", "O", "O", "O", "O", "O", "O", "O", "O", "O", "O", "O", "O", "O", "O", "O", "O", "O", "O", "O", "O", "O", "O", "Ru", "Ru", "Ru", "Ru", "Ru", "Ru", "Ru", "Ru", "Ru", "Ru", "Ru", "Ru", "Ru", "Ru", "Ru", "Ru", "O", "O", "O", "O", "O", "O", "O", "O", "O", "O", "O", "O", "O", "O", "O", "O", "O", "O", "O", "O", "O", "O", "O", "O", "O", "O", "O", "O", "O", "O", "O", "O", "Ru", "Ru", "Ru", "Ru", "Ru", "Ru", "Ru", "Ru", "Ru", "Ru", "Ru", "Ru", "Ru", "Ru", "Ru", "Ru", "O", "O", "O", "O", "O", "O", "O", "O", "O", "O", "O", "O", "O", "O", "O", "O", "O", "O", "O", "O", "O", "O", "O", "O", "O", "O", "O", "O", "O", "O", "O", "O", "Ru", "Ru", "Ru", "Ru", "Ru", "Ru", "Ru", "Ru", "Ru", "Ru", "Ru", "Ru", "Ru", "Ru", "Ru", "Ru", "O", "O", "O", "O", "O", "O", "O", "O"], "positions_A": [[-25.814, 3.49, 22.218], [-25.809, 3.486, 19.43], [-25.805, 5.773, 23.552], [-25.77, 5.743, 18.037], [-21.722, 3.49, 22.208], [-21.704, 3.491, 19.406], [-21.796, 5.77, 23.554], [-21.782, 5.786, 18.097], [-23.8, 6.872, 22.226], [-23.787, 6.855, 19.427], [-23.771, 9.242, 23.409], [-23.753, 9.23, 18.326], [-17.77, 3.406, 22.218], [-17.772, 3.396, 19.417], [-17.762, 5.774, 23.405], [-17.82, 5.772, 18.312], [-19.83, 6.96, 22.248], [-19.846, 6.963, 19.459], [-19.774, 9.256, 23.558], [-19.761, 9.222, 18.089], [-13.826, 3.453, 22.261], [-13.84, 3.459, 19.486], [-13.759, 5.794, 23.484], [-13.768, 5.707, 18.13], [-15.738, 6.968, 22.17], [-15.74, 6.954, 19.364], [-15.792, 9.22, 23.567], [-15.769, 9.263, 18.056], [-9.758, 3.489, 22.144], [-9.757, 3.478, 19.343], [-9.791, 5.746, 23.528], [-9.734, 5.776, 18.0], [-11.745, 6.886, 22.152], [-11.75, 6.888, 19.339], [-11.749, 9.22, 23.408], [-11.841, 9.274, 18.232], [-5.712, 3.447, 22.171], [-5.706, 3.442, 19.36], [-5.755, 5.747, 23.489], [-5.76, 5.792, 18.163], [-7.791, 6.877, 22.236], [-7.776, 6.866, 19.454], [-7.756, 9.245, 23.415], [-7.733, 9.166, 18.214], [-2.778, 5.67, 15.701], [0.002, 0.0, 15.748], [-5.484, 4.277, 15.724], [-8.309, 3.126, 15.7], [-10.981, 1.662, 15.7], [-13.797, 0.483, 15.733], [-16.52, -0.871, 15.717], [-19.291, -2.171, 15.732], [-0.518, 4.56, 14.598], [-19.808, 2.385, 14.584], [-3.266, 3.255, 14.569], [-6.035, 1.953, 14.591], [-8.774, 0.655, 14.584], [-11.549, -0.662, 14.578], [-14.297, -1.95, 14.596], [-17.052, 3.681, 14.584], [-2.235, 1.095, 14.58], [-21.522, -1.084, 14.586], [-4.998, -0.217, 14.593], [-7.742, 5.433, 14.58], [-10.518, 4.12, 14.578], [-13.257, 2.817, 14.594], [-16.023, 1.519, 14.569], [-18.772, 0.216, 14.593], [-1.374, 6.299, 14.592], [-20.667, -2.822, 14.61], [-4.137, 4.985, 14.588], [-6.886, 3.694, 14.591], [-9.644, 2.388, 14.581], [-12.402, 1.076, 14.591], [-15.152, -0.211, 14.596], [-17.91, -1.522, 14.592], [-1.374, 2.825, 14.438], [-20.664, 0.652, 14.442], [-4.133, 1.524, 14.452], [-6.886, 0.222, 14.436], [-9.646, -1.084, 14.462], [-12.408, 4.552, 14.437], [-15.156, 3.25, 14.447], [-17.915, 1.951, 14.44], [-2.755, 5.639, 13.283], [0.0, 0.0, 13.283], [-5.51, 4.338, 13.283], [-8.265, 3.036, 13.283], [-11.02, 1.735, 13.283], [-13.774, 0.434, 13.283], [-16.529, -0.868, 13.283], [-19.284, -2.169, 13.283], [-4.132, 1.518, 12.572], [-1.378, 2.82, 12.572], [-6.887, 0.217, 12.572], [-9.642, -1.084, 12.572], [-12.397, 4.555, 12.572], [-15.152, 3.253, 12.572], [-17.907, 1.952, 12.572], [-20.662, 0.651, 12.572], [-1.914, 0.447, 11.331], [-21.198, -1.722, 11.331], [-4.668, 6.086, 11.331], [-7.423, 4.784, 11.331], [-10.178, 3.483, 11.331], [-12.933, 2.182, 11.331], [-15.688, 0.88, 11.331], [-18.443, -0.421, 11.331], [-3.596, 3.891, 11.331], [-0.841, 5.193, 11.331], [-6.351, 2.59, 11.331], [-9.106, 1.288, 11.331], [-11.861, -0.013, 11.331], [-14.616, -1.314, 11.331], [-17.371, -2.616, 11.331], [-20.126, 3.024, 11.331], [-2.755, 2.169, 11.328], [0.0, 3.47, 11.328], [-5.51, 0.868, 11.328], [-8.265, -0.434, 11.328], [-11.02, -1.735, 11.328], [-13.774, 3.904, 11.328], [-16.529, 2.603, 11.328], [-19.284, 1.301, 11.328], [-2.755, 5.639, 11.328], [0.0, 0.0, 11.328], [-5.51, 4.338, 11.328], [-8.265, 3.036, 11.328], [-11.02, 1.735, 11.328], [-13.774, 0.434, 11.328], [-16.529, -0.868, 11.328], [-19.284, -2.169, 11.328], [-4.132, 1.518, 10.052], [-1.378, 2.82, 10.052], [-6.887, 0.217, 10.052], [-9.642, -1.084, 10.052], [-12.397, 4.555, 10.052], [-15.152, 3.253, 10.052], [-17.907, 1.952, 10.052], [-20.662, 0.651, 10.052], [-5.51, 4.338, 9.41], [-2.755, 5.639, 9.41], [-8.265, 3.036, 9.41], [-11.02, 1.735, 9.41], [-13.774, 0.434, 9.41], [-16.529, -0.868, 9.41], [-19.284, -2.169, 9.41], [0.0, 0.0, 9.41], [-3.291, 3.266, 8.064], [-0.536, 4.568, 8.064], [-6.046, 1.965, 8.064], [-8.801, 0.664, 8.064], [-11.556, -0.638, 8.064], [-14.311, -1.939, 8.064], [-17.066, 3.7, 8.064], [-19.82, 2.399, 8.064], [-4.974, -0.23, 8.064], [-2.219, 1.072, 8.064], [-7.729, 5.41, 8.064], [-10.484, 4.108, 8.064], [-13.238, 2.807, 8.064], [-15.993, 1.505, 8.064], [-18.748, 0.204, 8.064], [-21.503, -1.097, 8.064], [-4.132, 4.988, 8.135], [-1.378, 6.29, 8.135], [-6.887, 3.687, 8.135], [-9.642, 2.386, 8.135], [-12.397, 1.084, 8.135], [-15.152, -0.217, 8.135], [-17.907, -1.518, 8.135], [-20.662, -2.82, 8.135], [-4.132, 1.518, 8.135], [-1.378, 2.82, 8.135], [-6.887, 0.217, 8.135], [-9.642, -1.084, 8.135], [-12.397, 4.555, 8.135], [-15.152, 3.253, 8.135], [-17.907, 1.952, 8.135], [-20.662, 0.651, 8.135], [-5.51, 4.338, 7.0], [-2.755, 5.639, 7.0], [-8.265, 3.036, 7.0], [-11.02, 1.735, 7.0], [-13.774, 0.434, 7.0], [-16.529, -0.868, 7.0], [-19.284, -2.169, 7.0], [0.0, 0.0, 7.0]]}, "structure_after_dft": {"cell_A": [[0.0, 6.941, 0.0], [-22.039, -3.47, 0.0], [0.0, 0.0, 30.567]], "symbols": ["In", "In", "Se", "Se", "In", "In", "Se", "Se", "In", "In", "Se", "Se", "In", "In", "Se", "Se", "In", "In", "Se", "Se", "In", "In", "Se", "Se", "In", "In", "Se", "Se", "In", "In", "Se", "Se", "In", "In", "Se", "Se", "In", "In", "Se", "Se", "In", "In", "Se", "Se", "O", "O", "O", "O", "O", "O", "O", "O", "O", "O", "O", "O", "O", "O", "O", "O", "O", "O", "O", "O", "O", "O", "O", "O", "Ru", "Ru", "Ru", "Ru", "Ru", "Ru", "Ru", "Ru", "Ru", "Ru", "Ru", "Ru", "Ru", "Ru", "Ru", "Ru", "O", "O", "O", "O", "O", "O", "O", "O", "O", "O", "O", "O", "O", "O", "O", "O", "O", "O", "O", "O", "O", "O", "O", "O", "O", "O", "O", "O", "O", "O", "O", "O", "Ru", "Ru", "Ru", "Ru", "Ru", "Ru", "Ru", "Ru", "Ru", "Ru", "Ru", "Ru", "Ru", "Ru", "Ru", "Ru", "O", "O", "O", "O", "O", "O", "O", "O", "O", "O", "O", "O", "O", "O", "O", "O", "O", "O", "O", "O", "O", "O", "O", "O", "O", "O", "O", "O", "O", "O", "O", "O", "Ru", "Ru", "Ru", "Ru", "Ru", "Ru", "Ru", "Ru", "Ru", "Ru", "Ru", "Ru", "Ru", "Ru", "Ru", "Ru", "O", "O", "O", "O", "O", "O", "O", "O"], "positions_A": [[-25.844, 3.508, 22.107], [-25.854, 3.521, 19.335], [-25.856, 5.785, 23.434], [-25.779, 5.717, 17.854], [-21.733, 3.494, 22.013], [-21.721, 3.493, 19.204], [-21.824, 5.741, 23.422], [-21.805, 5.834, 17.984], [-23.834, 6.852, 22.126], [-23.828, 6.82, 19.342], [-23.781, 9.248, 23.236], [-23.821, 9.2, 18.256], [-17.783, 3.402, 22.116], [-17.772, 3.397, 19.325], [-17.768, 5.777, 23.28], [-17.849, 5.778, 18.225], [-19.854, 6.958, 22.163], [-19.868, 6.971, 19.394], [-19.813, 9.272, 23.422], [-19.742, 9.195, 17.98], [-13.859, 3.442, 22.186], [-13.892, 3.451, 19.43], [-13.76, 5.814, 23.326], [-13.795, 5.673, 18.047], [-15.758, 6.988, 22.042], [-15.759, 6.98, 19.241], [-15.82, 9.212, 23.481], [-15.784, 9.289, 17.921], [-9.784, 3.527, 21.998], [-9.794, 3.541, 19.204], [-9.828, 5.754, 23.413], [-9.758, 5.793, 17.755], [-11.743, 6.885, 21.982], [-11.752, 6.892, 19.168], [-11.747, 9.213, 23.249], [-11.884, 9.31, 18.14], [-5.706, 3.454, 21.973], [-5.695, 3.467, 19.162], [-5.79, 5.736, 23.323], [-5.812, 5.852, 18.041], [-7.84, 6.868, 22.115], [-7.852, 6.851, 19.343], [-7.764, 9.264, 23.208], [-7.775, 9.17, 18.133], [-2.76, 5.675, 15.651], [0.004, -0.018, 15.94], [-5.452, 4.219, 15.851], [-8.298, 3.13, 15.666], [-10.991, 1.628, 15.687], [-13.812, 0.544, 15.941], [-16.502, -0.851, 15.68], [-19.293, -2.195, 15.698], [-0.511, 4.579, 14.609], [-19.818, 2.38, 14.575], [-3.264, 3.263, 14.561], [-6.028, 1.969, 14.595], [-8.775, 0.659, 14.594], [-11.564, -0.675, 14.605], [-14.289, -1.921, 14.629], [-17.053, 3.688, 14.58], [-2.216, 1.102, 14.594], [-21.52, -1.112, 14.591], [-4.989, -0.229, 14.614], [-7.725, 5.436, 14.611], [-10.516, 4.107, 14.592], [-13.255, 2.788, 14.603], [-16.008, 1.53, 14.567], [-18.762, 0.21, 14.591], [-1.32, 6.335, 14.646], [-20.726, -2.861, 14.65], [-4.156, 4.972, 14.619], [-6.843, 3.721, 14.633], [-9.653, 2.381, 14.592], [-12.457, 1.03, 14.651], [-15.08, -0.162, 14.655], [-17.905, -1.522, 14.596], [-1.367, 2.835, 14.462], [-20.663, 0.637, 14.47], [-4.126, 1.525, 14.504], [-6.88, 0.228, 14.456], [-9.644, -1.088, 14.537], [-12.408, 4.533, 14.456], [-15.149, 3.265, 14.487], [-17.912, 1.952, 14.472], [-2.755, 5.639, 13.307], [0.0, 0.0, 13.307], [-5.51, 4.338, 13.307], [-8.265, 3.036, 13.307], [-11.02, 1.735, 13.307], [-13.774, 0.434, 13.307], [-16.529, -0.868, 13.307], [-19.284, -2.169, 13.307], [-4.132, 1.518, 12.606], [-1.378, 2.82, 12.606], [-6.887, 0.217, 12.606], [-9.642, -1.084, 12.606], [-12.397, 4.555, 12.606], [-15.152, 3.253, 12.606], [-17.907, 1.952, 12.606], [-20.662, 0.651, 12.606], [-1.914, 0.447, 11.372], [-21.198, -1.722, 11.372], [-4.668, 6.086, 11.372], [-7.423, 4.784, 11.372], [-10.178, 3.483, 11.372], [-12.933, 2.182, 11.372], [-15.688, 0.88, 11.372], [-18.443, -0.421, 11.372], [-3.596, 3.891, 11.372], [-0.841, 5.193, 11.372], [-6.351, 2.59, 11.372], [-9.106, 1.288, 11.372], [-11.861, -0.013, 11.372], [-14.616, -1.314, 11.372], [-17.371, -2.616, 11.372], [-20.126, 3.024, 11.372], [-2.755, 2.169, 11.369], [0.0, 3.47, 11.369], [-5.51, 0.868, 11.369], [-8.265, -0.434, 11.369], [-11.02, -1.735, 11.369], [-13.774, 3.904, 11.369], [-16.529, 2.603, 11.369], [-19.284, 1.301, 11.369], [-2.755, 5.639, 11.369], [0.0, 0.0, 11.369], [-5.51, 4.338, 11.369], [-8.265, 3.036, 11.369], [-11.02, 1.735, 11.369], [-13.774, 0.434, 11.369], [-16.529, -0.868, 11.369], [-19.284, -2.169, 11.369], [-4.132, 1.518, 10.098], [-1.378, 2.82, 10.098], [-6.887, 0.217, 10.098], [-9.642, -1.084, 10.098], [-12.397, 4.555, 10.098], [-15.152, 3.253, 10.098], [-17.907, 1.952, 10.098], [-20.662, 0.651, 10.098], [-5.51, 4.338, 9.477], [-2.755, 5.639, 9.477], [-8.265, 3.036, 9.477], [-11.02, 1.735, 9.477], [-13.774, 0.434, 9.477], [-16.529, -0.868, 9.477], [-19.284, -2.169, 9.477], [0.0, 0.0, 9.477], [-3.291, 3.266, 8.123], [-0.536, 4.568, 8.123], [-6.046, 1.965, 8.123], [-8.801, 0.664, 8.123], [-11.556, -0.638, 8.123], [-14.311, -1.939, 8.123], [-17.066, 3.7, 8.123], [-19.82, 2.399, 8.123], [-4.974, -0.23, 8.123], [-2.219, 1.072, 8.123], [-7.729, 5.41, 8.123], [-10.484, 4.108, 8.123], [-13.238, 2.807, 8.123], [-15.993, 1.505, 8.123], [-18.748, 0.204, 8.123], [-21.503, -1.097, 8.123], [-4.132, 4.988, 8.191], [-1.378, 6.29, 8.191], [-6.887, 3.687, 8.191], [-9.642, 2.386, 8.191], [-12.397, 1.084, 8.191], [-15.152, -0.217, 8.191], [-17.907, -1.518, 8.191], [-20.662, -2.82, 8.191], [-4.132, 1.518, 8.191], [-1.378, 2.82, 8.191], [-6.887, 0.217, 8.191], [-9.642, -1.084, 8.191], [-12.397, 4.555, 8.191], [-15.152, 3.253, 8.191], [-17.907, 1.952, 8.191], [-20.662, 0.651, 8.191], [-5.51, 4.338, 7.07], [-2.755, 5.639, 7.07], [-8.265, 3.036, 7.07], [-11.02, 1.735, 7.07], [-13.774, 0.434, 7.07], [-16.529, -0.868, 7.07], [-19.284, -2.169, 7.07], [0.0, 0.0, 7.07]]}}, {"contact_thickness": "12 planes", "contact_strains": [-0.0035, -0.0215], "area_A2": 152.96, "weight": 0.5, "values": {"electron_barrier_eV": 1.146, "hole_barrier_eV": 1.266, "work_function_of_slab_underside_eV": 5.469, "vacuum_level_change_on_adding_sheet_eV": -0.257, "rigid_work_of_separation_J_per_m2": 0.384, "spacing_between_outer_planes_A": 2.275}, "largest_force_eV_per_A": 0.031, "structure_from_learned_potential": {"cell_A": [[0.0, 6.941, 0.0], [-22.039, -3.47, 0.0], [0.0, 0.0, 33.757]], "symbols": ["In", "In", "Se", "Se", "In", "In", "Se", "Se", "In", "In", "Se", "Se", "In", "In", "Se", "Se", "In", "In", "Se", "Se", "In", "In", "Se", "Se", "In", "In", "Se", "Se", "In", "In", "Se", "Se", "In", "In", "Se", "Se", "In", "In", "Se", "Se", "In", "In", "Se", "Se", "O", "O", "O", "O", "O", "O", "O", "O", "O", "O", "O", "O", "O", "O", "O", "O", "O", "O", "O", "O", "O", "O", "O", "O", "Ru", "Ru", "Ru", "Ru", "Ru", "Ru", "Ru", "Ru", "Ru", "Ru", "Ru", "Ru", "Ru", "Ru", "Ru", "Ru", "O", "O", "O", "O", "O", "O", "O", "O", "O", "O", "O", "O", "O", "O", "O", "O", "O", "O", "O", "O", "O", "O", "O", "O", "O", "O", "O", "O", "O", "O", "O", "O", "Ru", "Ru", "Ru", "Ru", "Ru", "Ru", "Ru", "Ru", "Ru", "Ru", "Ru", "Ru", "Ru", "Ru", "Ru", "Ru", "O", "O", "O", "O", "O", "O", "O", "O", "O", "O", "O", "O", "O", "O", "O", "O", "O", "O", "O", "O", "O", "O", "O", "O", "O", "O", "O", "O", "O", "O", "O", "O", "Ru", "Ru", "Ru", "Ru", "Ru", "Ru", "Ru", "Ru", "Ru", "Ru", "Ru", "Ru", "Ru", "Ru", "Ru", "Ru", "O", "O", "O", "O", "O", "O", "O", "O", "O", "O", "O", "O", "O", "O", "O", "O", "O", "O", "O", "O", "O", "O", "O", "O", "O", "O", "O", "O", "O", "O", "O", "O", "Ru", "Ru", "Ru", "Ru", "Ru", "Ru", "Ru", "Ru", "Ru", "Ru", "Ru", "Ru", "Ru", "Ru", "Ru", "Ru", "O", "O", "O", "O", "O", "O", "O", "O"], "positions_A": [[-25.81, 3.488, 25.408], [-25.805, 3.484, 22.621], [-25.802, 5.772, 26.741], [-25.766, 5.741, 21.227], [-21.719, 3.488, 25.4], [-21.701, 3.488, 22.598], [-21.792, 5.767, 26.745], [-21.778, 5.784, 21.288], [-23.797, 6.87, 25.417], [-23.784, 6.853, 22.618], [-23.767, 9.24, 26.601], [-23.749, 9.228, 21.517], [-17.766, 3.403, 25.408], [-17.769, 3.393, 22.607], [-17.758, 5.771, 26.596], [-17.817, 5.769, 21.503], [-19.826, 6.957, 25.438], [-19.843, 6.96, 22.649], [-19.77, 9.254, 26.748], [-19.759, 9.219, 21.28], [-13.822, 3.45, 25.451], [-13.838, 3.457, 22.675], [-13.755, 5.792, 26.673], [-13.766, 5.705, 21.321], [-15.735, 6.965, 25.361], [-15.737, 6.952, 22.555], [-15.788, 9.218, 26.757], [-15.766, 9.261, 21.245], [-9.755, 3.486, 25.334], [-9.754, 3.476, 22.532], [-9.788, 5.744, 26.716], [-9.73, 5.775, 21.189], [-11.742, 6.884, 25.34], [-11.747, 6.886, 22.527], [-11.745, 9.218, 26.597], [-11.838, 9.273, 21.422], [-5.709, 3.445, 25.36], [-5.704, 3.44, 22.549], [-5.752, 5.745, 26.678], [-5.757, 5.791, 21.354], [-7.788, 6.876, 25.427], [-7.773, 6.865, 22.644], [-7.753, 9.243, 26.606], [-7.73, 9.163, 21.403], [-2.778, 5.67, 18.892], [0.002, 0.001, 18.941], [-5.483, 4.277, 18.915], [-8.31, 3.128, 18.891], [-10.98, 1.661, 18.891], [-13.798, 0.484, 18.925], [-16.52, -0.87, 18.909], [-19.291, -2.172, 18.924], [-0.517, 4.56, 17.791], [-19.808, 2.385, 17.777], [-3.265, 3.255, 17.761], [-6.035, 1.954, 17.784], [-8.774, 0.655, 17.777], [-11.549, -0.662, 17.77], [-14.297, -1.95, 17.789], [-17.051, 3.681, 17.776], [-2.235, 1.096, 17.772], [-21.522, -1.084, 17.779], [-4.997, -0.217, 17.785], [-7.741, 5.434, 17.772], [-10.518, 4.119, 17.77], [-13.256, 2.816, 17.786], [-16.022, 1.519, 17.76], [-18.772, 0.216, 17.785], [-1.373, 6.299, 17.784], [-20.667, -2.822, 17.802], [-4.136, 4.984, 17.779], [-6.886, 3.694, 17.782], [-9.644, 2.388, 17.772], [-12.402, 1.076, 17.782], [-15.152, -0.211, 17.787], [-17.91, -1.522, 17.783], [-1.374, 2.825, 17.631], [-20.664, 0.651, 17.634], [-4.133, 1.523, 17.644], [-6.886, 0.222, 17.628], [-9.645, -1.084, 17.655], [-12.407, 4.551, 17.629], [-15.156, 3.25, 17.639], [-17.915, 1.951, 17.632], [-2.755, 5.639, 16.473], [0.0, 0.0, 16.473], [-5.51, 4.338, 16.473], [-8.265, 3.036, 16.473], [-11.02, 1.735, 16.473], [-13.774, 0.434, 16.473], [-16.529, -0.868, 16.473], [-19.284, -2.169, 16.473], [-4.132, 1.518, 15.765], [-1.378, 2.82, 15.765], [-6.887, 0.217, 15.765], [-9.642, -1.084, 15.765], [-12.397, 4.555, 15.765], [-15.152, 3.253, 15.765], [-17.907, 1.952, 15.765], [-20.662, 0.651, 15.765], [-1.914, 0.447, 14.521], [-21.198, -1.722, 14.521], [-4.668, 6.086, 14.521], [-7.423, 4.784, 14.521], [-10.178, 3.483, 14.521], [-12.933, 2.182, 14.521], [-15.688, 0.88, 14.521], [-18.443, -0.421, 14.521], [-3.596, 3.891, 14.521], [-0.841, 5.193, 14.521], [-6.351, 2.59, 14.521], [-9.106, 1.288, 14.521], [-11.861, -0.013, 14.521], [-14.616, -1.314, 14.521], [-17.371, -2.616, 14.521], [-20.126, 3.024, 14.521], [-2.755, 2.169, 14.525], [0.0, 3.47, 14.525], [-5.51, 0.868, 14.525], [-8.265, -0.434, 14.525], [-11.02, -1.735, 14.525], [-13.774, 3.904, 14.525], [-16.529, 2.603, 14.525], [-19.284, 1.301, 14.525], [-2.755, 5.639, 14.525], [0.0, 0.0, 14.525], [-5.51, 4.338, 14.525], [-8.265, 3.036, 14.525], [-11.02, 1.735, 14.525], [-13.774, 0.434, 14.525], [-16.529, -0.868, 14.525], [-19.284, -2.169, 14.525], [-4.132, 1.518, 13.273], [-1.378, 2.82, 13.273], [-6.887, 0.217, 13.273], [-9.642, -1.084, 13.273], [-12.397, 4.555, 13.273], [-15.152, 3.253, 13.273], [-17.907, 1.952, 13.273], [-20.662, 0.651, 13.273], [-5.51, 4.338, 12.578], [-2.755, 5.639, 12.578], [-8.265, 3.036, 12.578], [-11.02, 1.735, 12.578], [-13.774, 0.434, 12.578], [-16.529, -0.868, 12.578], [-19.284, -2.169, 12.578], [0.0, 0.0, 12.578], [-3.291, 3.266, 11.332], [-0.536, 4.568, 11.332], [-6.046, 1.965, 11.332], [-8.801, 0.664, 11.332], [-11.556, -0.638, 11.332], [-14.311, -1.939, 11.332], [-17.066, 3.7, 11.332], [-19.82, 2.399, 11.332], [-4.974, -0.23, 11.332], [-2.219, 1.072, 11.332], [-7.729, 5.41, 11.332], [-10.484, 4.108, 11.332], [-13.238, 2.807, 11.332], [-15.993, 1.505, 11.332], [-18.748, 0.204, 11.332], [-21.503, -1.097, 11.332], [-4.132, 4.988, 11.324], [-1.378, 6.29, 11.324], [-6.887, 3.687, 11.324], [-9.642, 2.386, 11.324], [-12.397, 1.084, 11.324], [-15.152, -0.217, 11.324], [-17.907, -1.518, 11.324], [-20.662, -2.82, 11.324], [-4.132, 1.518, 11.324], [-1.378, 2.82, 11.324], [-6.887, 0.217, 11.324], [-9.642, -1.084, 11.324], [-12.397, 4.555, 11.324], [-15.152, 3.253, 11.324], [-17.907, 1.952, 11.324], [-20.662, 0.651, 11.324], [-5.51, 4.338, 10.056], [-2.755, 5.639, 10.056], [-8.265, 3.036, 10.056], [-11.02, 1.735, 10.056], [-13.774, 0.434, 10.056], [-16.529, -0.868, 10.056], [-19.284, -2.169, 10.056], [0.0, 0.0, 10.056], [-6.887, 0.217, 9.409], [-4.132, 1.518, 9.409], [-9.642, -1.084, 9.409], [-12.397, 4.555, 9.409], [-15.152, 3.253, 9.409], [-17.907, 1.952, 9.409], [-20.662, 0.651, 9.409], [-1.378, 2.82, 9.409], [-4.668, 6.086, 8.066], [-1.914, 0.447, 8.066], [-7.423, 4.784, 8.066], [-10.178, 3.483, 8.066], [-12.933, 2.182, 8.066], [-15.688, 0.88, 8.066], [-18.443, -0.421, 8.066], [-21.198, -1.722, 8.066], [-6.351, 2.59, 8.066], [-3.596, 3.891, 8.066], [-9.106, 1.288, 8.066], [-11.861, -0.013, 8.066], [-14.616, -1.314, 8.066], [-17.371, -2.616, 8.066], [-20.126, 3.024, 8.066], [-0.841, 5.193, 8.066], [-5.51, 0.868, 8.136], [-2.755, 2.169, 8.136], [-8.265, -0.434, 8.136], [-11.02, -1.735, 8.136], [-13.774, 3.904, 8.136], [-16.529, 2.603, 8.136], [-19.284, 1.301, 8.136], [0.0, 3.47, 8.136], [-5.51, 4.338, 8.136], [-2.755, 5.639, 8.136], [-8.265, 3.036, 8.136], [-11.02, 1.735, 8.136], [-13.774, 0.434, 8.136], [-16.529, -0.868, 8.136], [-19.284, -2.169, 8.136], [0.0, 0.0, 8.136], [-6.887, 0.217, 7.0], [-4.132, 1.518, 7.0], [-9.642, -1.084, 7.0], [-12.397, 4.555, 7.0], [-15.152, 3.253, 7.0], [-17.907, 1.952, 7.0], [-20.662, 0.651, 7.0], [-1.378, 2.82, 7.0]]}, "structure_after_dft": {"cell_A": [[0.0, 6.941, 0.0], [-22.039, -3.47, 0.0], [0.0, 0.0, 33.757]], "symbols": ["In", "In", "Se", "Se", "In", "In", "Se", "Se", "In", "In", "Se", "Se", "In", "In", "Se", "Se", "In", "In", "Se", "Se", "In", "In", "Se", "Se", "In", "In", "Se", "Se", "In", "In", "Se", "Se", "In", "In", "Se", "Se", "In", "In", "Se", "Se", "In", "In", "Se", "Se", "O", "O", "O", "O", "O", "O", "O", "O", "O", "O", "O", "O", "O", "O", "O", "O", "O", "O", "O", "O", "O", "O", "O", "O", "Ru", "Ru", "Ru", "Ru", "Ru", "Ru", "Ru", "Ru", "Ru", "Ru", "Ru", "Ru", "Ru", "Ru", "Ru", "Ru", "O", "O", "O", "O", "O", "O", "O", "O", "O", "O", "O", "O", "O", "O", "O", "O", "O", "O", "O", "O", "O", "O", "O", "O", "O", "O", "O", "O", "O", "O", "O", "O", "Ru", "Ru", "Ru", "Ru", "Ru", "Ru", "Ru", "Ru", "Ru", "Ru", "Ru", "Ru", "Ru", "Ru", "Ru", "Ru", "O", "O", "O", "O", "O", "O", "O", "O", "O", "O", "O", "O", "O", "O", "O", "O", "O", "O", "O", "O", "O", "O", "O", "O", "O", "O", "O", "O", "O", "O", "O", "O", "Ru", "Ru", "Ru", "Ru", "Ru", "Ru", "Ru", "Ru", "Ru", "Ru", "Ru", "Ru", "Ru", "Ru", "Ru", "Ru", "O", "O", "O", "O", "O", "O", "O", "O", "O", "O", "O", "O", "O", "O", "O", "O", "O", "O", "O", "O", "O", "O", "O", "O", "O", "O", "O", "O", "O", "O", "O", "O", "Ru", "Ru", "Ru", "Ru", "Ru", "Ru", "Ru", "Ru", "Ru", "Ru", "Ru", "Ru", "Ru", "Ru", "Ru", "Ru", "O", "O", "O", "O", "O", "O", "O", "O"], "positions_A": [[-25.837, 3.509, 25.293], [-25.845, 3.521, 22.521], [-25.851, 5.786, 26.62], [-25.774, 5.721, 21.045], [-21.731, 3.493, 25.206], [-21.72, 3.492, 22.398], [-21.819, 5.743, 26.61], [-21.801, 5.832, 21.174], [-23.829, 6.855, 25.314], [-23.823, 6.826, 22.53], [-23.778, 9.25, 26.429], [-23.814, 9.202, 21.435], [-17.78, 3.404, 25.301], [-17.77, 3.399, 22.511], [-17.763, 5.777, 26.469], [-17.848, 5.777, 21.403], [-19.848, 6.958, 25.349], [-19.863, 6.97, 22.58], [-19.807, 9.272, 26.61], [-19.742, 9.196, 21.169], [-13.855, 3.443, 25.368], [-13.888, 3.45, 22.612], [-13.757, 5.814, 26.509], [-13.793, 5.675, 21.232], [-15.756, 6.986, 25.226], [-15.76, 6.979, 22.424], [-15.816, 9.212, 26.663], [-15.784, 9.288, 21.108], [-9.781, 3.527, 25.185], [-9.792, 3.542, 22.392], [-9.823, 5.757, 26.596], [-9.756, 5.795, 20.945], [-11.741, 6.887, 25.167], [-11.751, 6.895, 22.354], [-11.744, 9.214, 26.436], [-11.88, 9.311, 21.321], [-5.703, 3.455, 25.162], [-5.692, 3.469, 22.352], [-5.787, 5.739, 26.508], [-5.805, 5.854, 21.228], [-7.835, 6.872, 25.298], [-7.848, 6.856, 22.525], [-7.762, 9.265, 26.397], [-7.772, 9.176, 21.316], [-2.762, 5.676, 18.827], [0.006, -0.02, 19.122], [-5.454, 4.218, 19.033], [-8.291, 3.121, 18.832], [-10.99, 1.622, 18.866], [-13.812, 0.546, 19.124], [-16.499, -0.848, 18.856], [-19.293, -2.198, 18.867], [-0.51, 4.578, 17.785], [-19.818, 2.378, 17.759], [-3.264, 3.263, 17.738], [-6.026, 1.967, 17.777], [-8.776, 0.658, 17.768], [-11.563, -0.677, 17.782], [-14.288, -1.923, 17.811], [-17.051, 3.688, 17.756], [-2.217, 1.103, 17.77], [-21.523, -1.11, 17.776], [-4.99, -0.228, 17.79], [-7.726, 5.439, 17.794], [-10.517, 4.107, 17.772], [-13.257, 2.788, 17.782], [-16.008, 1.532, 17.746], [-18.762, 0.21, 17.768], [-1.32, 6.335, 17.819], [-20.731, -2.862, 17.832], [-4.157, 4.973, 17.792], [-6.838, 3.725, 17.814], [-9.656, 2.379, 17.762], [-12.459, 1.028, 17.83], [-15.076, -0.161, 17.832], [-17.903, -1.521, 17.766], [-1.368, 2.836, 17.638], [-20.663, 0.638, 17.645], [-4.125, 1.525, 17.679], [-6.881, 0.23, 17.632], [-9.645, -1.088, 17.712], [-12.408, 4.532, 17.631], [-15.149, 3.264, 17.662], [-17.912, 1.953, 17.649], [-2.755, 5.639, 16.481], [0.0, 0.0, 16.481], [-5.51, 4.338, 16.481], [-8.265, 3.036, 16.481], [-11.02, 1.735, 16.481], [-13.774, 0.434, 16.481], [-16.529, -0.868, 16.481], [-19.284, -2.169, 16.481], [-4.132, 1.518, 15.786], [-1.378, 2.82, 15.786], [-6.887, 0.217, 15.786], [-9.642, -1.084, 15.786], [-12.397, 4.555, 15.786], [-15.152, 3.253, 15.786], [-17.907, 1.952, 15.786], [-20.662, 0.651, 15.786], [-1.914, 0.447, 14.548], [-21.198, -1.722, 14.548], [-4.668, 6.086, 14.548], [-7.423, 4.784, 14.548], [-10.178, 3.483, 14.548], [-12.933, 2.182, 14.548], [-15.688, 0.88, 14.548], [-18.443, -0.421, 14.548], [-3.596, 3.891, 14.548], [-0.841, 5.193, 14.548], [-6.351, 2.59, 14.548], [-9.106, 1.288, 14.548], [-11.861, -0.013, 14.548], [-14.616, -1.314, 14.548], [-17.371, -2.616, 14.548], [-20.126, 3.024, 14.548], [-2.755, 2.169, 14.548], [0.0, 3.47, 14.548], [-5.51, 0.868, 14.548], [-8.265, -0.434, 14.548], [-11.02, -1.735, 14.548], [-13.774, 3.904, 14.548], [-16.529, 2.603, 14.548], [-19.284, 1.301, 14.548], [-2.755, 5.639, 14.548], [0.0, 0.0, 14.548], [-5.51, 4.338, 14.548], [-8.265, 3.036, 14.548], [-11.02, 1.735, 14.548], [-13.774, 0.434, 14.548], [-16.529, -0.868, 14.548], [-19.284, -2.169, 14.548], [-4.132, 1.518, 13.297], [-1.378, 2.82, 13.297], [-6.887, 0.217, 13.297], [-9.642, -1.084, 13.297], [-12.397, 4.555, 13.297], [-15.152, 3.253, 13.297], [-17.907, 1.952, 13.297], [-20.662, 0.651, 13.297], [-5.51, 4.338, 12.611], [-2.755, 5.639, 12.611], [-8.265, 3.036, 12.611], [-11.02, 1.735, 12.611], [-13.774, 0.434, 12.611], [-16.529, -0.868, 12.611], [-19.284, -2.169, 12.611], [0.0, 0.0, 12.611], [-3.291, 3.266, 11.362], [-0.536, 4.568, 11.362], [-6.046, 1.965, 11.362], [-8.801, 0.664, 11.362], [-11.556, -0.638, 11.362], [-14.311, -1.939, 11.362], [-17.066, 3.7, 11.362], [-19.82, 2.399, 11.362], [-4.974, -0.23, 11.362], [-2.219, 1.072, 11.362], [-7.729, 5.41, 11.362], [-10.484, 4.108, 11.362], [-13.238, 2.807, 11.362], [-15.993, 1.505, 11.362], [-18.748, 0.204, 11.362], [-21.503, -1.097, 11.362], [-4.132, 4.988, 11.358], [-1.378, 6.29, 11.358], [-6.887, 3.687, 11.358], [-9.642, 2.386, 11.358], [-12.397, 1.084, 11.358], [-15.152, -0.217, 11.358], [-17.907, -1.518, 11.358], [-20.662, -2.82, 11.358], [-4.132, 1.518, 11.358], [-1.378, 2.82, 11.358], [-6.887, 0.217, 11.358], [-9.642, -1.084, 11.358], [-12.397, 4.555, 11.358], [-15.152, 3.253, 11.358], [-17.907, 1.952, 11.358], [-20.662, 0.651, 11.358], [-5.51, 4.338, 10.086], [-2.755, 5.639, 10.086], [-8.265, 3.036, 10.086], [-11.02, 1.735, 10.086], [-13.774, 0.434, 10.086], [-16.529, -0.868, 10.086], [-19.284, -2.169, 10.086], [0.0, 0.0, 10.086], [-6.887, 0.217, 9.462], [-4.132, 1.518, 9.462], [-9.642, -1.084, 9.462], [-12.397, 4.555, 9.462], [-15.152, 3.253, 9.462], [-17.907, 1.952, 9.462], [-20.662, 0.651, 9.462], [-1.378, 2.82, 9.462], [-4.668, 6.086, 8.111], [-1.914, 0.447, 8.111], [-7.423, 4.784, 8.111], [-10.178, 3.483, 8.111], [-12.933, 2.182, 8.111], [-15.688, 0.88, 8.111], [-18.443, -0.421, 8.111], [-21.198, -1.722, 8.111], [-6.351, 2.59, 8.111], [-3.596, 3.891, 8.111], [-9.106, 1.288, 8.111], [-11.861, -0.013, 8.111], [-14.616, -1.314, 8.111], [-17.371, -2.616, 8.111], [-20.126, 3.024, 8.111], [-0.841, 5.193, 8.111], [-5.51, 0.868, 8.182], [-2.755, 2.169, 8.182], [-8.265, -0.434, 8.182], [-11.02, -1.735, 8.182], [-13.774, 3.904, 8.182], [-16.529, 2.603, 8.182], [-19.284, 1.301, 8.182], [0.0, 3.47, 8.182], [-5.51, 4.338, 8.182], [-2.755, 5.639, 8.182], [-8.265, 3.036, 8.182], [-11.02, 1.735, 8.182], [-13.774, 0.434, 8.182], [-16.529, -0.868, 8.182], [-19.284, -2.169, 8.182], [0.0, 0.0, 8.182], [-6.887, 0.217, 7.06], [-4.132, 1.518, 7.06], [-9.642, -1.084, 7.06], [-12.397, 4.555, 7.06], [-15.152, 3.253, 7.06], [-17.907, 1.952, 7.06], [-20.662, 0.651, 7.06], [-1.378, 2.82, 7.06]]}}], "notes_on_the_results": {"notes": ["in the first cell, the atoms of the sheet's lowest plane lie from 1.99 to 2.49 Å over the contact's top plane, and the barriers are means over places that differ by up to 0.11 eV"]}, "run_times": ["starting structure from the learned potential PET-MAD, 2 runs (188 to 236 atoms): 111 to 131 s each on 16 vCPUs (Intel Xeon).", "r²SCAN+rVV10 relaxation in our DFT code, 2 runs (188 to 236 atoms): 2,308 to 4,533 s each on 60 vCPUs (AMD EPYC).", "r²SCAN+rVV10 single point in our DFT code, 2 runs (188 to 236 atoms): 493 to 562 s each on 60 vCPUs (AMD EPYC).", "r²SCAN+rVV10 single points on the whole and its two parts in our DFT code, 2 runs (188 to 236 atoms): 528 to 973 s each on 60 vCPUs (AMD EPYC)."]}